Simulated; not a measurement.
{"formula": "BiGa2S4", "space_group": "P4/nnc", "property": "electronic permittivity and Born charges", "method": {"name": "HSE06 perturbation theory, with the ions held, on the structure from r²SCAN", "program": "dft", "known_error": "In our tests of HSE06 on 19 crystals without moments, the electronic permittivity was typically 2% from the measured one, and at worst 35% too low."}, "notes": ["Those differ slightly, which adds to the error of any difference between the runs, and can by itself fail a check.", "The indices and the reflectance, at normal incidence, hold well below the gap and above the vibrations, and the polarisability is by Clausius and Mossotti's relation. A single permittivity is a mean over directions, and the single index and the reflectance follow from the mean electronic permittivity. The principal indices are listed lowest first, and the birefringence is their spread.", "Tensors have x along a and y in the plane of a and b, and a Born tensor is that of the atom at its site's listed position, with a row for each direction of the field. An element's sites are numbered in the structure's order.", "The structure's stability wasn't tested in HSE06.", "The values leave out spin–orbit coupling.", "The remaining notes are on the crystal's structure and ground state.", "Without spin–orbit coupling, the gap in r²SCAN of a compound of Pb, Bi or Po can be far wider than the real one, as it is in PbTe and Bi₂Te₃.", "With spin–orbit coupling a gap in r²SCAN is usually too narrow, so it needn't be nearer the real one than the gap without."], "caution": "Some of these results are doubtful; see the notes after them.", "values": {"electronic_permittivity": 6.16, "refractive_index": 2.48, "principal_refractive_indices": [2.461, 2.493, 2.493], "birefringence": 0.031, "reflectance_below_the_gap": 0.181, "electronic_polarisability_Å3_per_formula_unit": 26.4, "electronic_permittivity_tensor": [[6.21, 0, 0], [0, 6.21, 0], [0, 0, 6.06]], "born_charges_e": [{"site": "Bi", "mean": 3.42, "tensor": [[4.66, 0.94, 0], [-0.94, 4.66, 0], [0, 0, 0.94]]}, {"site": "Ga1", "mean": 2.53, "tensor": [[3.16, 0, 0], [0, 1.15, 0], [0, 0, 3.27]]}, {"site": "Ga2", "mean": 2.71, "tensor": [[2.22, -1.01, 0], [1.01, 2.22, 0], [0, 0, 3.68]]}, {"site": "S", "mean": -2.16, "tensor": [[-3.45, -0.33, 0.01], [0.02, -1.06, -0.05], [0.21, -0.06, -1.97]]}]}, "structure": {"origin_choice": 2, "cell": {"a": 7.594, "c": 12.113}, "sites": [["Bi", "4e", 0.25, 0.25, 0.1201], ["Ga", "4c", 0.25, 0.75, 0.75], ["Ga", "4d", 0.25, 0.75, 0], ["S", "16k", 0.0891, 0.5903, 0.6252]], "relaxed_in": "r²SCAN", "starting_structure": "a calculated one from the Materials Project"}, "ground_state": {"method": "r²SCAN", "program": "dft", "energy_above_hull_meV_per_atom": 0, "magnetic_order": "none"}, "notes_on_the_results": {"notes": ["The field's k-mesh was a little too coarse. So HSE06's response is corrected by two thirds of the change that r²SCAN shows from that mesh to a converged one, since HSE06's electronic permittivity changed by about that share in our tests. Uncorrected, the mean electronic permittivity is 6.14."]}, "run_times": {"this_property": ["HSE06 single point (28 atoms, 4 k-points): 14 s on 16 vCPUs (AMD EPYC).", "HSE06 DFPT permittivity and Born charges with their ground state (28 atoms, 4 k-points): 13 min on 16 vCPUs (AMD EPYC).", "HSE06 DFPT permittivity and Born charges with their ground state (28 atoms, 18 k-points): 17 min on 32 vCPUs (AMD EPYC).", "r²SCAN DFPT permittivity and Born charges with their ground state, 2 runs (28 atoms): 77 s (4 k-points) and 2.5 min (18 k-points) on 16 vCPUs (AMD EPYC).", "r²SCAN DFPT permittivity and Born charges with their ground state (28 atoms, 18 k-points, further k-points of its own for the field's response): 43 s on 16 vCPUs (AMD EPYC).", "Together these used 14 vCPU-hours."]}}